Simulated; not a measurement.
{"formula": "Sc3Cu4Sn2", "space_group": "P-62m", "property": "optical response and colour of a metal", "method": {"name": "r²SCAN", "program": "dft", "known_error": "In our tests on 21 metals, its reflectance near 633 nm missed the measured one by 4 percentage points in the median, but by 19 to 28 in copper, TiN and AuAl₂, and in an earlier test by 38 in VN."}, "notes": ["The spectrum is that of independent particles, without local fields or spin–orbit coupling. The free electrons' damping isn't calculated, but taken as 0.1 eV. The transitions between bands are smeared by 0.1 eV, and their lifetimes, which would smooth peaks and dips, are left out.", "A reflectance is a flat surface's at normal incidence, and the colour is that of its mirror reflection in daylight. They and ε are means over polarisations. The film is free-standing and has that mean ε, and the sunlight is AM1.5G. The sphere is far smaller than the wavelength, and a value for a range is a mean over photon energy.", "r²SCAN puts the filled d bands of Cu too high, so any transitions from them begin too low, in a true metal by some tenths of an eV.", "The lowest plasmon is taken as the first energy at which ε₁ rises through zero with an ε₂ under 2, or under 5 if that zero is sharp. The strongest peak of energy loss can lie far higher. Over 8 eV ε₁ often grazes zero, so the plasmon can be many eV wide, and another zero could have counted. Its energy hasn't been tested against measurement."], "values": {"unscreened_plasma_energy_of_free_electrons_eV": 3.85, "least_unscreened_plasma_energy_over_polarisations_eV": 3.48, "polarisation_of_plasmon_and_onset": "along c", "lowest_plasmon_eV": 14.18, "interband_onset_eV": null, "reflectance_percent": {"450 nm": 46, "550 nm": 50, "633 nm": 52, "650 nm": 53}, "permittivity_at_633_nm": {"ε1": -0.05, "ε2": 20}, "interband_ε2": {"0.5 eV": 28, "0.75 eV": 25, "1 eV": 24, "1.25 eV": 18, "1.5 eV": 20, "2 eV": 19, "3 eV": 11, "5 eV": 9.8}, "plasmonic_quality_−ε1/ε2_at_633_nm": 0.0, "colour_CIELAB": {"L*": 76, "a*": -1, "b*": 4, "C*": 4}, "sunlight_absorbed_by_an_opaque_piece_percent": 47, "daylight_through_a_10_nm_film_percent": 26, "width_of_hyperbolic_range_eV": 0.0, "absorption_of_a_small_sphere_in_water_um2_per_um3": {"400 to 700 nm": 17, "700 to 1350 nm": 6.3}, "mean_interband_ε2_from_800_to_2500_nm": 22}, "structure": {"cell": {"a": 6.666, "c": 4.164}, "sites": [["Sc", "3f", 0.394, 0, 0], ["Cu", "1a", 0, 0, 0], ["Cu", "3g", 0.7789, 0, 0.5], ["Sn", "2d", "1/3", "2/3", 0.5]], "relaxed_in": "r²SCAN", "starting_structure": "a calculated one from the Open Quantum Materials Database"}, "ground_state": {"method": "r²SCAN", "program": "dft", "energy_above_hull_meV_per_atom": 101, "magnetic_order": "none"}, "notes_on_the_results": {"notes": ["The free electrons' plasma energy is 3.85 eV (3.5 across c and 4.5 along c). The plasmon is given for light polarised along c, where the crystal conducts best. That polarisation's ε₁ first rises through zero at 1.62 eV, but with an ε₂ of 12 that is too damped to count as a plasmon. The lowest zero that is sharp, or has little loss, is the plasmon at 14.18 eV.", "Up to 8 eV, the mean ε₂ of the transitions between bands has a local peak of 12 at 4.4 eV. For light polarised along c, the ε₂ of the transitions between bands is already over 1 at 0.3 eV, the lowest energy that is looked at, so no onset is given. A clear window, in which it stays under 1 just above the plasmon, is looked for only where the plasmon lies under 5 eV.", "At 633 nm, by axis, ε is −0.41 + 24i across c and 0.67 + 11i along c. Depending on the polarisation, it reflects 57% across c and 43% along c, a contrast of 14 points.", "The absorption of a small sphere of it in water has no strong, clear peak between 0.5 and 5 eV, but rises to 55 μm² per μm³ by 5 eV. The sphere's plasmon needs ε₁ near −3.5 and a small ε₂.", "From 1.94 eV to 3.65 eV, ε₁ is negative for one polarisation and positive for another, and that is the widest of several such stretches. But to count as hyperbolic it has to be larger in size than ε₂ in both, and no such range is 0.05 eV wide. Within that stretch it comes nearest at 2.96 eV, where ε is −3.0 + 12i across c and 4.0 + 9.5i along c."]}, "run_times": {"this_property": ["r²SCAN single point with independent-particle optics (9 atoms, 539 k-points, 133 bands, k·p interpolation between the k-points): 2.7 min on 4 vCPUs (Intel Xeon)."]}}